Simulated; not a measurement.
{"material": "amorphous B₁O₀.₆N₀.₆ on GaN", "family": "amorphous insulators on GaN and silicon carbide", "design": {"channel": "GaN", "host": "B", "guest": null, "share": 0.2, "nitrogen": 0.5}, "what": "one cell of amorphous B₁O₀.₆N₀.₆", "formula": "B65N39O39", "method": "Quenched from the melt with the learned potential PET-MAD, which also gave the vibrations, and relaxed with its cell in r²SCAN (our DFT code). The gap with vibrations is from one snapshot, so its difference from the gap at rest is noisy. A gap is at Γ. It passes over one filled level for every 20 anions, and up to as many empty ones that are spread over fewer than ten atoms. The optical permittivity is from r²SCAN in VASP.", "check_against_measurements": {"summary": "Barriers for holes were compared with 18 photoemission values from three groups, mostly of simple oxides on GaN. A change of insulator within one group's values was 0.63 eV off, against 1.03 eV for predicting no change, but among the metal oxides alone it was hardly better than predicting no change. Barriers for electrons failed the same check (1.6 eV off, no better than no change), and oxynitrides, the interface's own dipole and the other properties are unchecked.", "properties": {"barrier for holes": {"bar": "missed, with an error in a change of 0.63 eV, where 0.5 was allowed and predicting no change gives 1.03", "least_change_taken_as_resolved": "0.65 eV"}}, "failed": {"barrier for electrons": "an error in a change of 1.63 eV, against a bar of 0.50 and 1.60 for predicting no change"}}, "known_limit": "Against 12 measured cases on GaN and SiC, ten of this method's conduction edges were within about 0.8 eV, as often high as low. MgO's was about 3 eV too low, and that of an oxide of Al and Ti 1.5 eV too high. So a change in the barrier for electrons between insulators was no better than predicting none.", "caveats": ["By our own rule, a cell is partly crystallised if its cations' strongest Bragg peak is over half a perfect crystal's. Glassy ones have 0.15 to 0.4 of it, and some lie between.", "The hybrid's gaps of these glasses can miss those of real films by about 2 eV either way. Silica's is 9.9 eV against a measured 8.9 (Afanas'ev and Stesmans, 2000), and MgO's barriers on GaN are 2.3 eV for holes and 0.1 for electrons, against a measured 1.2 and 2.8 (Supardan and colleagues, 2019)."], "quench_ps": 14.1, "partly_crystallised": false, "density_g_cm3": 1.777, "optical_permittivity_zz": 2.636, "gap_ev": {"r2scan": 4.283, "hse06": 4.845, "dielectric_dependent_pbe0": 6.789, "dielectric_dependent_pbe0_with_vibrations": 7.113}, "cations": {"B": {"anions_around": 2.923, "median_bond_angstrom": 1.409}}, "largest_force_left_ev_angstrom": 0.045, "structure_from_learned_potential": {"lattice_angstrom": [[12.239, 0.0, 0.0], [0.0, 12.239, 0.0], [0.0, 0.0, 12.239]], "sites_fractional": [["B", 0.638, 0.4978, 0.4023], ["B", 0.24, 0.427, 0.9748], ["B", 0.5682, 0.6289, 0.6588], ["B", 0.1649, 0.0871, 0.3754], ["N", 0.1458, 0.3781, 0.9301], ["B", 0.6182, 0.4148, 0.2248], ["B", 0.9543, 0.8036, 0.2885], ["O", 0.2332, 0.9795, 0.1236], ["O", 0.8866, 0.3297, 0.6875], ["B", 0.3377, 0.5905, 0.9682], ["O", 0.4424, 0.0102, 0.4157], ["B", 0.2725, 0.5994, 0.492], ["B", 0.9658, 0.6212, 0.3878], ["O", 0.1483, 0.8126, 0.7688], ["O", 0.0615, 0.5236, 0.0384], ["B", 0.1299, 0.9269, 0.7841], ["B", 0.81, 0.2796, 0.747], ["O", 0.1057, 0.993, 0.3577], ["O", 0.2582, 0.4271, 0.088], ["B", 0.9532, 0.4332, 0.3032], ["N", 0.5806, 0.2541, 0.3958], ["O", 0.0595, 0.366, 0.6301], ["B", 0.6982, 0.4241, 0.8676], ["N", 0.693, 0.8189, 0.4302], ["B", 0.6713, 0.245, 0.3161], ["O", 0.5522, 0.0787, 0.5586], ["O", 0.9502, 0.2253, 0.5403], ["B", 0.9528, 0.8003, 0.4898], ["B", 0.3593, 0.0071, 0.3423], ["N", 0.8448, 0.9665, 0.7137], ["N", 0.3044, 0.7968, 0.129], ["N", 0.1173, 0.1727, 0.4416], ["B", 0.2284, 0.0868, 0.0914], ["B", 0.4666, 0.2455, 0.3828], ["O", 0.3991, 0.4917, 0.7264], ["O", 0.1044, 0.7445, 0.1122], ["O", 0.8078, 0.6993, 0.8142], ["N", 0.9619, 0.8629, 0.3877], ["N", 0.2768, 0.0931, 0.3356], ["B", 0.9283, 0.3531, 0.1139], ["N", 0.3106, 0.4984, 0.906], ["N", 0.4299, 0.2368, 0.9924], ["N", 0.3241, 0.8143, 0.647], ["B", 0.7316, 0.6173, 0.0732], ["N", 0.1972, 0.9671, 0.6956], ["O", 0.8061, 0.6435, 0.9942], ["B", 0.3454, 0.3378, 0.5215], ["B", 0.7523, 0.7108, 0.7187], ["O", 0.8707, 0.2707, 0.1586], ["O", 0.6758, 0.6373, 0.6869], ["B", 0.3032, 0.9081, 0.1735], ["B", 0.5197, 0.2086, 0.9359], ["O", 0.3909, 0.2501, 0.4654], ["B", 0.6504, 0.1128, 0.519], ["B", 0.0129, 0.8097, 0.0982], ["B", 0.2326, 0.5236, 0.1382], ["N", 0.0739, 0.9762, 0.8724], ["O", 0.3662, 0.927, 0.2626], ["O", 0.5636, 0.4253, 0.1272], ["B", 0.1296, 0.5409, 0.3379], ["B", 0.786, 0.6184, 0.8877], ["B", 0.0031, 0.9342, 0.9586], ["O", 0.4074, 0.4249, 0.5364], ["B", 0.0567, 0.5025, 0.1481], ["B", 0.8606, 0.8732, 0.6531], ["B", 0.7492, 0.5099, 0.5117], ["O", 0.9721, 0.6041, 0.6786], ["B", 0.7073, 0.9251, 0.4448], ["O", 0.5358, 0.5402, 0.6045], ["N", 0.2735, 0.6212, 0.0768], ["N", 0.4912, 0.7141, 0.681], ["B", 0.8189, 0.2893, 0.2617], ["N", 0.6015, 0.1711, 0.8828], ["N", 0.6954, 0.3295, 0.2427], ["B", 0.3282, 0.1685, 0.259], ["O", 0.5858, 0.4873, 0.3073], ["N", 0.0185, 0.475, 0.8393], ["B", 0.4527, 0.0419, 0.5246], ["B", 0.6506, 0.3012, 0.4844], ["O", 0.759, 0.5167, 0.8521], ["B", 0.3611, 0.7112, 0.0762], ["O", 0.49, 0.9059, 0.718], ["B", 0.0336, 0.4331, 0.9673], ["N", 0.7585, 0.6221, 0.1842], ["O", 0.8449, 0.5214, 0.565], ["N", 0.7232, 0.0355, 0.456], ["N", 0.3684, 0.0121, 0.6026], ["B", 0.9681, 0.3043, 0.6158], ["O", 0.9512, 0.3618, 0.0045], ["N", 0.4216, 0.6776, 0.9823], ["N", 0.3471, 0.6163, 0.5746], ["O", 0.9821, 0.8318, 0.9932], ["B", 0.1257, 0.4217, 0.8247], ["B", 0.3642, 0.2158, 0.0691], ["B", 0.1719, 0.3789, 0.6362], ["O", 0.7844, 0.7884, 0.6466], ["N", 0.6807, 0.4174, 0.4806], ["O", 0.4234, 0.2222, 0.2793], ["O", 0.6291, 0.5841, 0.0378], ["B", 0.9963, 0.9806, 0.3857], ["B", 0.5191, 0.8032, 0.7541], ["N", 0.0126, 0.5142, 0.373], ["N", 0.9728, 0.4354, 0.1881], ["B", 0.6911, 0.2138, 0.8311], ["B", 0.8142, 0.1017, 0.3929], ["B", 0.225, 0.8513, 0.6926], ["B", 0.1906, 0.2152, 0.5296], ["N", 0.2319, 0.3267, 0.5503], ["N", 0.7746, 0.186, 0.3272], ["O", 0.6899, 0.2175, 0.5494], ["B", 0.0006, 0.1632, 0.4622], ["B", 0.21, 0.7271, 0.1077], ["B", 0.3974, 0.9102, 0.6567], ["O", 0.9608, 0.851, 0.1867], ["O", 0.1746, 0.1141, 0.9982], ["N", 0.7855, 0.1642, 0.7711], ["B", 0.8471, 0.65, 0.2313], ["O", 0.9995, 0.0274, 0.0255], ["B", 0.5029, 0.7278, 0.9209], ["N", 0.5657, 0.7844, 0.8595], ["B", 0.3099, 0.4723, 0.7832], ["B", 0.2597, 0.0441, 0.6345], ["N", 0.293, 0.1722, 0.1449], ["B", 0.695, 0.7108, 0.4389], ["B", 0.986, 0.5383, 0.7593], ["B", 0.4216, 0.5137, 0.6095], ["N", 0.6941, 0.6, 0.446], ["N", 0.7241, 0.3275, 0.8108], ["B", 0.0884, 0.055, 0.9597], ["N", 0.2076, 0.5779, 0.4128], ["B", 0.9202, 0.6031, 0.5765], ["O", 0.2194, 0.1439, 0.6082], ["B", 0.817, 0.0625, 0.7418], ["N", 0.1484, 0.5344, 0.2194], ["B", 0.383, 0.7122, 0.6327], ["N", 0.9493, 0.6794, 0.4907], ["N", 0.2073, 0.4303, 0.7382], ["N", 0.9337, 0.6864, 0.291], ["O", 0.9488, 0.8607, 0.5832], ["O", 0.8788, 0.3609, 0.3398], ["N", 0.9332, 0.0772, 0.4104], ["O", 0.6122, 0.4176, 0.9411], ["B", 0.601, 0.4751, 0.0356]]}, "structure_after_r2scan": {"lattice_angstrom": [[12.038, -0.016, -0.572], [-0.016, 12.073, 0.009], [-0.572, 0.009, 12.07]], "sites_fractional": [["B", 0.6277, 0.5093, 0.3953], ["B", 0.2524, 0.4292, 0.992], ["B", 0.5903, 0.6329, 0.704], ["B", 0.1504, 0.1091, 0.3596], ["N", 0.1593, 0.3746, 0.9401], ["B", 0.5961, 0.4336, 0.2096], ["B", 0.9436, 0.8059, 0.2725], ["O", 0.2004, 0.9917, 0.1073], ["O", 0.9016, 0.2745, 0.7159], ["B", 0.3474, 0.5973, 0.991], ["O", 0.4231, 0.0326, 0.419], ["B", 0.2852, 0.606, 0.5146], ["B", 0.9655, 0.6253, 0.3817], ["O", 0.1596, 0.8104, 0.7636], ["O", 0.0677, 0.5181, 0.0429], ["B", 0.1354, 0.9254, 0.7772], ["B", 0.8106, 0.2326, 0.7561], ["O", 0.0966, 0.0076, 0.3471], ["O", 0.2726, 0.4327, 0.1091], ["B", 0.9541, 0.4366, 0.2974], ["N", 0.5721, 0.2677, 0.3895], ["O", 0.075, 0.3221, 0.6601], ["B", 0.7105, 0.3766, 0.8806], ["N", 0.6905, 0.8328, 0.4411], ["B", 0.6548, 0.2619, 0.3063], ["O", 0.5566, 0.0894, 0.5621], ["O", 0.9413, 0.2243, 0.5357], ["B", 0.9505, 0.807, 0.4769], ["B", 0.3422, 0.0324, 0.3338], ["N", 0.8389, 0.9152, 0.7318], ["N", 0.2876, 0.814, 0.1255], ["N", 0.1044, 0.1939, 0.4271], ["B", 0.1979, 0.1002, 0.0713], ["B", 0.4548, 0.2664, 0.3737], ["O", 0.4167, 0.4929, 0.7573], ["O", 0.0912, 0.7399, 0.1061], ["O", 0.8843, 0.6125, 0.8058], ["N", 0.9563, 0.8685, 0.3724], ["N", 0.2578, 0.1191, 0.3168], ["B", 0.9283, 0.3488, 0.1069], ["N", 0.323, 0.5027, 0.928], ["N", 0.4209, 0.2161, 0.9726], ["N", 0.3454, 0.822, 0.6672], ["B", 0.724, 0.6127, 0.0422], ["N", 0.2112, 0.9718, 0.7039], ["O", 0.814, 0.6299, 0.9792], ["B", 0.3491, 0.3483, 0.5309], ["B", 0.8026, 0.6699, 0.7327], ["O", 0.8466, 0.2839, 0.1427], ["O", 0.7003, 0.645, 0.7516], ["B", 0.281, 0.9275, 0.163], ["B", 0.5066, 0.1799, 0.9192], ["O", 0.3826, 0.2726, 0.4542], ["B", 0.6505, 0.1272, 0.5202], ["B", 0.9992, 0.8067, 0.0817], ["B", 0.2421, 0.5294, 0.1549], ["N", 0.0647, 0.969, 0.8526], ["O", 0.353, 0.9542, 0.2523], ["O", 0.5429, 0.4586, 0.1072], ["B", 0.1362, 0.5455, 0.3478], ["B", 0.8221, 0.5622, 0.8929], ["B", 0.9822, 0.9273, 0.925], ["O", 0.4225, 0.4262, 0.5653], ["B", 0.0673, 0.4938, 0.1527], ["B", 0.8733, 0.8436, 0.6527], ["B", 0.752, 0.5209, 0.5094], ["O", 0.0121, 0.5938, 0.6692], ["B", 0.7029, 0.9409, 0.4484], ["O", 0.5601, 0.5403, 0.6503], ["N", 0.2745, 0.6296, 0.0908], ["N", 0.5168, 0.7221, 0.7139], ["B", 0.7989, 0.3054, 0.2451], ["N", 0.5834, 0.1351, 0.8672], ["N", 0.6717, 0.344, 0.2277], ["B", 0.3093, 0.1913, 0.2393], ["O", 0.5658, 0.5006, 0.2976], ["N", 0.0291, 0.4732, 0.8388], ["B", 0.4507, 0.0544, 0.5302], ["B", 0.6477, 0.3137, 0.4822], ["O", 0.7851, 0.4616, 0.8709], ["B", 0.3539, 0.7269, 0.0915], ["O", 0.5194, 0.9188, 0.7312], ["B", 0.0421, 0.4261, 0.9658], ["N", 0.7359, 0.6301, 0.157], ["O", 0.853, 0.53, 0.5654], ["N", 0.7181, 0.0526, 0.454], ["N", 0.3776, 0.0198, 0.6123], ["B", 0.9741, 0.2741, 0.6349], ["O", 0.9585, 0.3516, 0.0002], ["N", 0.4241, 0.6926, 0.0093], ["N", 0.3679, 0.6205, 0.6006], ["O", 0.9693, 0.8267, 0.9714], ["B", 0.1356, 0.4214, 0.8316], ["B", 0.3521, 0.2104, 0.0461], ["B", 0.182, 0.3668, 0.6543], ["O", 0.8385, 0.7325, 0.6514], ["N", 0.6768, 0.4304, 0.4769], ["O", 0.4062, 0.2466, 0.2658], ["O", 0.6298, 0.5714, 0.9827], ["B", 0.9877, 0.9892, 0.3713], ["B", 0.5416, 0.8184, 0.7846], ["N", 0.0163, 0.519, 0.3708], ["N", 0.9872, 0.4211, 0.1886], ["B", 0.6771, 0.1716, 0.8226], ["B", 0.8026, 0.1141, 0.3831], ["B", 0.243, 0.8552, 0.7027], ["B", 0.1865, 0.2239, 0.5225], ["N", 0.2373, 0.33, 0.5611], ["N", 0.7596, 0.201, 0.317], ["O", 0.6916, 0.2328, 0.5524], ["B", 0.9909, 0.1734, 0.4513], ["B", 0.1997, 0.7323, 0.106], ["B", 0.4181, 0.9216, 0.6721], ["O", 0.9461, 0.849, 0.1666], ["O", 0.1309, 0.1295, 0.9803], ["N", 0.7666, 0.1172, 0.7618], ["B", 0.8295, 0.6523, 0.2135], ["O", 0.9558, 0.0279, 0.9739], ["B", 0.5051, 0.7468, 0.9549], ["N", 0.568, 0.8071, 0.9004], ["B", 0.3234, 0.4746, 0.8043], ["B", 0.2654, 0.047, 0.6345], ["N", 0.2769, 0.182, 0.1206], ["B", 0.6893, 0.7236, 0.4405], ["B", 0.9835, 0.5541, 0.7691], ["B", 0.4403, 0.5148, 0.6424], ["N", 0.688, 0.612, 0.4432], ["N", 0.7259, 0.2819, 0.8169], ["B", 0.0546, 0.0586, 0.9301], ["N", 0.2146, 0.5865, 0.4312], ["B", 0.9403, 0.6099, 0.5761], ["O", 0.2125, 0.1366, 0.5899], ["B", 0.8027, 0.014, 0.7452], ["N", 0.1585, 0.5348, 0.2321], ["B", 0.4052, 0.7185, 0.6587], ["N", 0.9576, 0.6861, 0.483], ["N", 0.2193, 0.4303, 0.7518], ["N", 0.9201, 0.6868, 0.28], ["O", 0.9369, 0.8715, 0.5687], ["O", 0.8621, 0.3823, 0.3241], ["N", 0.9228, 0.0843, 0.3949], ["O", 0.6263, 0.3795, 0.9509], ["B", 0.5969, 0.4666, 0.013]]}, "run_times": ["r²SCAN and HSE06 on the channel's crystal in our DFT code (4 atoms): 11 s on 16 vCPUs (Intel Xeon).", "melt, quench and vibrations of the glass with PET-MAD, 6 runs (143 atoms): 3,389 to 4,560 s each on 4 vCPUs (AMD EPYC).", "r²SCAN relaxation of the glass in our DFT code, 6 runs (143 atoms): 222 to 706 s each on 16 vCPUs (AMD EPYC).", "levels of the glass in our DFT code, once with HSE06 and twice with dielectric-dependent PBE0, 6 runs (143 atoms): 237 to 457 s each on 16 vCPUs (AMD EPYC, Intel Xeon).", "melt and quench of the insulator on the channel with PET-MAD, 10 runs (327 atoms): 927 to 4,980 s each on 16 vCPUs (AMD EPYC, Intel Xeon).", "r²SCAN relaxation of the stack in our DFT code, 10 runs (417 atoms): 541 to 2,283 s each on 16 vCPUs (AMD EPYC, Intel Xeon)."]}